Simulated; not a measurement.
{"series": "OH replaced by F, on a rearranged form of hydroxylated tetragonal SrTiO₃(001), SrO-ended, with OH that bridge two Sr and lattice OH", "what_changes": "the coverage", "about": "These values are gathered from the members' own records, and the series may have further members that aren't given here. A pair of members is compared in the methods that have both. The methods disagree on it if two put it in opposite orders, each by more than any stated margin, and it's otherwise too close to tell if one is within that margin. Signs are counted likewise. A percentage is null where the mean size is within the margin. Agreement between methods doesn't show that they're right.", "quantities": [{"quantity": "the mean energy of OH(surface) + HF(g) → F(surface) + H₂O(g), in eV", "methods_and_checks": ["r²SCAN+rVV10, on the lowest structures that a search on learned potentials and DFT's relaxations found. A mean or a change counts from the starting surface. RPBE, rev-vdW-DF2 and HSE06 are single points on the r²SCAN+rVV10 structures and lattice, and of those only rev-vdW-DF2 has dispersion. The cell keeps the untreated lattice, so a modified layer can be strained. Energies have no zero-point, thermal or spin–orbit terms, and none is a barrier. These values haven't been checked against measurements. The starting surface is a rearranged form, which a search with nothing added found below the surface as it was first made."], "members": [{"member": "0.8 per nm², or 1/4 for each (1×1) cell of the unreconstructed face (a tetragonal cell, with twice the cubic one's area)", "note": "The added atoms lie on the surface, and break none of its back bonds.", "r²SCAN+rVV10": -0.81, "RPBE": -0.82, "rev-vdW-DF2": -0.75, "HSE06": -0.81}, {"member": "1.7 per nm², or 1/2 for each (1×1) cell of the unreconstructed face (a tetragonal cell, with twice the cubic one's area)", "note": "The added atoms lie on the surface, and break none of its back bonds.", "r²SCAN+rVV10": -0.8, "RPBE": -0.82, "rev-vdW-DF2": -0.75, "HSE06": -0.81}, {"member": "3.3 per nm², or 1 for each (1×1) cell of the unreconstructed face (a tetragonal cell, with twice the cubic one's area)", "note": "The added atoms lie on the surface, and break none of its back bonds.", "r²SCAN+rVV10": -0.78, "RPBE": -0.8, "rev-vdW-DF2": -0.73, "HSE06": -0.79}, {"member": "5.0 per nm², or 3/2 for each (1×1) cell of the unreconstructed face (a tetragonal cell, with twice the cubic one's area)", "note": "The added atoms lie on the surface, and break none of its back bonds.", "r²SCAN+rVV10": -0.67, "RPBE": -0.76, "rev-vdW-DF2": -0.64, "HSE06": -0.69}, {"member": "6.6 per nm², or 2 for each (1×1) cell of the unreconstructed face (a tetragonal cell, with twice the cubic one's area)", "note": "The added atoms lie on the surface, and break none of its back bonds.", "r²SCAN+rVV10": -0.62, "RPBE": -0.74, "rev-vdW-DF2": -0.59, "HSE06": -0.65}], "agreement": {"margin": 0.03, "all methods": {"on_each_member's_sign": {"agree": 5, "disagree": 0}, "on_each_pair's_order": {"agree": 6, "disagree": 0, "too_close_to_tell": 4}}, "RPBE against r²SCAN+rVV10": {"on_each_member's_sign": {"agree": 5, "disagree": 0}, "on_each_pair's_order": {"agree": 6, "disagree": 0, "too_close_to_tell": 4}, "mean_difference": -0.052, "mean_absolute_difference_as_percent_of_the_mean_size": 7.1, "mean_absolute_difference_in_changes_between_members_as_percent_of_their_mean_size": 56.9}, "rev-vdW-DF2 against r²SCAN+rVV10": {"on_each_member's_sign": {"agree": 5, "disagree": 0}, "on_each_pair's_order": {"agree": 7, "disagree": 0, "too_close_to_tell": 3}, "mean_difference": 0.044, "mean_absolute_difference_as_percent_of_the_mean_size": 6.0, "mean_absolute_difference_in_changes_between_members_as_percent_of_their_mean_size": 15.7}, "HSE06 against r²SCAN+rVV10": {"on_each_member's_sign": {"agree": 5, "disagree": 0}, "on_each_pair's_order": {"agree": 7, "disagree": 0, "too_close_to_tell": 3}, "mean_difference": -0.014, "mean_absolute_difference_as_percent_of_the_mean_size": 1.9, "mean_absolute_difference_in_changes_between_members_as_percent_of_their_mean_size": 13.7}}}, {"quantity": "the rise of the vacuum level over the slab's inside, in eV", "methods_and_checks": ["r²SCAN+rVV10, on the lowest structures that a search on learned potentials and DFT's relaxations found. A mean or a change counts from the starting surface. RPBE, rev-vdW-DF2 and HSE06 are single points on the r²SCAN+rVV10 structures and lattice, and of those only rev-vdW-DF2 has dispersion. The cell keeps the untreated lattice, so a modified layer can be strained. Energies have no zero-point, thermal or spin–orbit terms, and none is a barrier. These values haven't been checked against measurements. The starting surface is a rearranged form, which a search with nothing added found below the surface as it was first made."], "members": [{"member": "0.8 per nm², or 1/4 for each (1×1) cell of the unreconstructed face (a tetragonal cell, with twice the cubic one's area)", "r²SCAN+rVV10": 0.28, "RPBE": 0.26, "rev-vdW-DF2": 0.27, "HSE06": 0.28}, {"member": "1.7 per nm², or 1/2 for each (1×1) cell of the unreconstructed face (a tetragonal cell, with twice the cubic one's area)", "r²SCAN+rVV10": 0.56, "RPBE": 0.54, "rev-vdW-DF2": 0.55, "HSE06": 0.57}, {"member": "3.3 per nm², or 1 for each (1×1) cell of the unreconstructed face (a tetragonal cell, with twice the cubic one's area)", "r²SCAN+rVV10": 1.16, "RPBE": 1.11, "rev-vdW-DF2": 1.15, "HSE06": 1.18}, {"member": "5.0 per nm², or 3/2 for each (1×1) cell of the unreconstructed face (a tetragonal cell, with twice the cubic one's area)", "r²SCAN+rVV10": 1.34, "RPBE": 1.28, "rev-vdW-DF2": 1.32, "HSE06": 1.37}, {"member": "6.6 per nm², or 2 for each (1×1) cell of the unreconstructed face (a tetragonal cell, with twice the cubic one's area)", "r²SCAN+rVV10": 1.51, "RPBE": 1.44, "rev-vdW-DF2": 1.49, "HSE06": 1.55}], "agreement": {"margin": 0.03, "all methods": {"on_each_member's_sign": {"agree": 5, "disagree": 0}, "on_each_pair's_order": {"agree": 10, "disagree": 0}}, "RPBE against r²SCAN+rVV10": {"on_each_member's_sign": {"agree": 5, "disagree": 0}, "on_each_pair's_order": {"agree": 10, "disagree": 0}, "mean_difference": -0.044, "mean_absolute_difference_as_percent_of_the_mean_size": 4.5, "mean_absolute_difference_in_changes_between_members_as_percent_of_their_mean_size": 4.3}, "rev-vdW-DF2 against r²SCAN+rVV10": {"on_each_member's_sign": {"agree": 5, "disagree": 0}, "on_each_pair's_order": {"agree": 10, "disagree": 0}, "mean_difference": -0.014, "mean_absolute_difference_as_percent_of_the_mean_size": 1.4, "mean_absolute_difference_in_changes_between_members_as_percent_of_their_mean_size": 0.9}, "HSE06 against r²SCAN+rVV10": {"on_each_member's_sign": {"agree": 5, "disagree": 0}, "on_each_pair's_order": {"agree": 10, "disagree": 0}, "mean_difference": 0.02, "mean_absolute_difference_as_percent_of_the_mean_size": 2.1, "mean_absolute_difference_in_changes_between_members_as_percent_of_their_mean_size": 3.1}}}, {"quantity": "the mean energy of OH(surface) + HF(g) → F(surface) + H₂O(g), with the RPA, in eV", "methods_and_checks": ["r²SCAN+rVV10, as for the other mean energy. The RPA is exact exchange and the random-phase approximation's correlation on PBEsol's orbitals, in the DFT code, as single points without spin on the r²SCAN+rVV10 structures, and rSE adds renormalised single excitations. The slabs have one shifted k-point, or 2×2 where that needed a large correction, and 10 Å or more of vacuum, and the response a cutoff of 200 eV, with the DFT code's own corrections for the mesh and that cutoff. A 2×2 mesh moved three such energies by at most 2%, and six with large corrections by 1 to 22% (about 0.02 eV at most). 400 eV moved three on Si(100) by about 1%. These values haven't been checked against measurements."], "members": [{"member": "0.8 per nm², or 1/4 for each (1×1) cell of the unreconstructed face (a tetragonal cell, with twice the cubic one's area)", "note": "rSE may overbind on a metal with an empty d shell: against 13 measured adsorptions on TiO₂ it did so by a mean 29% (0.23 eV), where the plain RPA erred by 8%.", "r²SCAN+rVV10": -0.81, "RPA": -0.77, "RPA+rSE": -0.82}, {"member": "1.7 per nm², or 1/2 for each (1×1) cell of the unreconstructed face (a tetragonal cell, with twice the cubic one's area)", "note": "rSE may overbind on a metal with an empty d shell: against 13 measured adsorptions on TiO₂ it did so by a mean 29% (0.23 eV), where the plain RPA erred by 8%.", "r²SCAN+rVV10": -0.8, "RPA": -0.77, "RPA+rSE": -0.82}, {"member": "3.3 per nm², or 1 for each (1×1) cell of the unreconstructed face (a tetragonal cell, with twice the cubic one's area)", "note": "rSE may overbind on a metal with an empty d shell: against 13 measured adsorptions on TiO₂ it did so by a mean 29% (0.23 eV), where the plain RPA erred by 8%.", "r²SCAN+rVV10": -0.78, "RPA": -0.75, "RPA+rSE": -0.8}, {"member": "5.0 per nm², or 3/2 for each (1×1) cell of the unreconstructed face (a tetragonal cell, with twice the cubic one's area)", "note": "rSE may overbind on a metal with an empty d shell: against 13 measured adsorptions on TiO₂ it did so by a mean 29% (0.23 eV), where the plain RPA erred by 8%.", "r²SCAN+rVV10": -0.67, "RPA": -0.65, "RPA+rSE": -0.68}, {"member": "6.6 per nm², or 2 for each (1×1) cell of the unreconstructed face (a tetragonal cell, with twice the cubic one's area)", "note": "rSE may overbind on a metal with an empty d shell: against 13 measured adsorptions on TiO₂ it did so by a mean 29% (0.23 eV), where the plain RPA erred by 8%.", "r²SCAN+rVV10": -0.62, "RPA": -0.6, "RPA+rSE": -0.62}], "agreement": {"margin": 0.03, "all methods": {"on_each_member's_sign": {"agree": 5, "disagree": 0}, "on_each_pair's_order": {"agree": 7, "disagree": 0, "too_close_to_tell": 3}}, "RPA against r²SCAN+rVV10": {"on_each_member's_sign": {"agree": 5, "disagree": 0}, "on_each_pair's_order": {"agree": 7, "disagree": 0, "too_close_to_tell": 3}, "mean_difference": 0.028, "mean_absolute_difference_as_percent_of_the_mean_size": 3.8, "mean_absolute_difference_in_changes_between_members_as_percent_of_their_mean_size": 9.8}, "RPA+rSE against r²SCAN+rVV10": {"on_each_member's_sign": {"agree": 5, "disagree": 0}, "on_each_pair's_order": {"agree": 7, "disagree": 0, "too_close_to_tell": 3}, "mean_difference": -0.012, "mean_absolute_difference_as_percent_of_the_mean_size": 1.6, "mean_absolute_difference_in_changes_between_members_as_percent_of_their_mean_size": 9.8}}}, {"quantity": "the energy to take off SrF₂(g), in eV", "methods_and_checks": ["r²SCAN+rVV10. Each value is one local removal from the lowest structure that a search found, with ligands from within 5 Å. What stays behind was only relaxed, so a value is an upper bound, and can jump by several eV between members with the atom that was within reach and how well its hole heals. All the methods share those structures, so their agreement doesn't make such a jump a trend in etching. None has been checked against a measurement. RPBE, rev-vdW-DF2 and HSE06 are single points on the r²SCAN+rVV10 structures and lattice, and of those only rev-vdW-DF2 has dispersion. The cell keeps the untreated lattice, so a modified layer can be strained. Energies have no zero-point, thermal or spin–orbit terms, and none is a barrier."], "members": [{"member": "1.7 per nm², or 1/2 for each (1×1) cell of the unreconstructed face (a tetragonal cell, with twice the cubic one's area)", "note": "Bonds cut: 6 Sr–O and 4 Sr–F. It had none of its 2 ligands, and took 2 from other atoms.", "r²SCAN+rVV10": 4.82, "RPBE": 3.11, "rev-vdW-DF2": 4.35, "HSE06": 4.04}, {"member": "3.3 per nm², or 1 for each (1×1) cell of the unreconstructed face (a tetragonal cell, with twice the cubic one's area)", "note": "Bonds cut: 5 Sr–O and 3 Sr–F. It had 1 of its 2 ligands, and took 1 from other atoms.", "r²SCAN+rVV10": 4.79, "RPBE": 2.96, "rev-vdW-DF2": 4.3, "HSE06": 3.99}, {"member": "5.0 per nm², or 3/2 for each (1×1) cell of the unreconstructed face (a tetragonal cell, with twice the cubic one's area)", "note": "Bonds cut: 3 Sr–O and 4 Sr–F. It had 2 of its 2 ligands, but by the net change it left 1 of those behind, and took 1 from other atoms.", "r²SCAN+rVV10": 4.31, "RPBE": 2.67, "rev-vdW-DF2": 3.83, "HSE06": 3.51}, {"member": "6.6 per nm², or 2 for each (1×1) cell of the unreconstructed face (a tetragonal cell, with twice the cubic one's area)", "note": "Bonds cut: 3 Sr–O and 4 Sr–F. It had 2 of its 2 ligands, but by the net change it left 1 of those behind, and took 1 from other atoms.", "r²SCAN+rVV10": 4.39, "RPBE": 2.79, "rev-vdW-DF2": 3.92, "HSE06": 3.59}], "agreement": {"margin": 0.03, "all methods": {"on_each_member's_sign": {"agree": 4, "disagree": 0}, "on_each_pair's_order": {"agree": 5, "disagree": 0, "too_close_to_tell": 1}}, "RPBE against r²SCAN+rVV10": {"on_each_member's_sign": {"agree": 4, "disagree": 0}, "on_each_pair's_order": {"agree": 5, "disagree": 0, "too_close_to_tell": 1}, "mean_difference": -1.69, "mean_absolute_difference_as_percent_of_the_mean_size": 37.0, "mean_absolute_difference_in_changes_between_members_as_percent_of_their_mean_size": 39.4}, "rev-vdW-DF2 against r²SCAN+rVV10": {"on_each_member's_sign": {"agree": 4, "disagree": 0}, "on_each_pair's_order": {"agree": 5, "disagree": 0, "too_close_to_tell": 1}, "mean_difference": -0.478, "mean_absolute_difference_as_percent_of_the_mean_size": 10.4, "mean_absolute_difference_in_changes_between_members_as_percent_of_their_mean_size": 3.6}, "HSE06 against r²SCAN+rVV10": {"on_each_member's_sign": {"agree": 4, "disagree": 0}, "on_each_pair's_order": {"agree": 5, "disagree": 0, "too_close_to_tell": 1}, "mean_difference": -0.795, "mean_absolute_difference_as_percent_of_the_mean_size": 17.4, "mean_absolute_difference_in_changes_between_members_as_percent_of_their_mean_size": 3.1}}}]}